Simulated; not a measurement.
{"formula": "CsNb6I11", "space_group": "P6_322", "property": "refractive index and optical absorption", "method": {"name": "r²SCAN+rVV10 by independent particles, moved to HSE06's gap, without excitons, local fields, phonons or spin–orbit coupling", "program": "dft", "known_error": "We have no test on magnets, and in our tests on 54 other crystals with direct gaps over 1.2 eV, it missed the refractive index measured below the gap by 3% on average."}, "notes": ["In a magnet one shift for all transitions is crude, and those within an ion's own shell, which colour many such crystals, are missing. Its magnetic order, with its orbitals, has less symmetry than the given structure, and so adds to any difference between polarisations. Domains, or warmth, would average that part out. If p, d or f levels of I form a band edge, spin–orbit coupling mixes them, which can brighten a weak or forbidden transition, though not one that parity forbids, and can shrink the spread between polarisations.", "Spin–orbit coupling, which is left out, may change the gap and this spectrum.", "The onsets share the error of HSE06's gap. In our one test on a magnet of a 4d or 5d metal HSE06's gap was about 2 eV wider than the measured one, and in 44 magnetic insulators of 3d metals it missed by 0.7 eV on average.", "The remaining notes are on the crystal's structure and ground state.", "Without a U, the gap in r²SCAN+rVV10 of a compound with moments on an open d shell can be several times too narrow.", "r²SCAN+rVV10 can choose the wrong magnetic order, or give one to a crystal that really has none."], "caution": "Some of these results are doubtful; see the notes after them.", "structure": {"cell": {"a": 11.031, "c": 11.993}, "sites": [["Cs", "2b", 0, 0, 0.25], ["Nb", "12i", 0.1912, 0.5187, 0.348], ["I", "4f", "1/3", "2/3", 0.5476], ["I", "6g", 0.715, 0, 0], ["I", "12i", 0.0221, 0.3651, 0.1589]], "relaxed_in": "r²SCAN+rVV10", "starting_structure": "a measured one from the Crystallography Open Database"}, "values": {"refractive_index_at_long_wavelengths": 2.62, "electronic_permittivity": 6.88, "refractive_index_at_589_nm": 2.63, "refractive_index_at_589_nm_by_polarisation": {"across c": 2.58, "along c": 2.73}, "birefringence_at_long_wavelengths": 0.061, "birefringence_at_589_nm": 0.207, "abbe_number": null, "onset_of_direct_absorption_at_1_per_μm_eV": 1.32, "onset_above_band_gap_eV": 0.08, "onset_of_direct_absorption_at_10_per_μm_eV": 3.17, "direct_absorption_at_589_nm_per_μm": 2.9, "efficiency_of_an_ideal_solar_cell_0.5_μm_thick_by_direct_absorption_percent": 27.8}, "ground_state": {"method": "r²SCAN+rVV10", "program": "dft", "energy_above_hull_meV_per_atom": 0, "magnetic_order": "antiferromagnetic"}, "notes_on_the_results": {"notes": ["Every transition is moved up by 0.57 eV, which makes the least direct gap 1.25 eV, as in HSE06. That is also its band gap, to within 0.02 eV.", "The transition across r²SCAN+rVV10's least direct gap, at A, is forbidden or nearly so: its Kane energy 2|p|²/m is under 0.01 eV. The first transition at that point whose mean Kane energy is 1 eV or more lies 2.43 eV higher.", "Some polarisation reaches 1 per μm at 1.27 eV, and at 1.36 eV all of them do, a spread of 0.09 eV. By axis, it is first reached at 1.35 eV across c and 1.27 eV along c.", "Up to 8 eV, the mean ε₂, smoothed by 0.1 eV, has peaks of 2.3 at 1.6 eV and 12 at 4.1 eV.", "Light of 589 nm lies above the direct gap, so the index there is the real part of a complex one, which we haven't tested and which can change fast with the wavelength. The mean index rises by 0.2752 from 656 to 486 nm, for an Abbe number of 5.9, which doesn't count, since the crystal absorbs at or near those wavelengths.", "Sunlight (AM1.5G) offers 38.0 mA/cm² above the band gap of 1.24 eV, of which a film 500 nm thick on a mirror, with no reflection at its front, absorbs 32.1. With only the radiative loss of a perfect absorber with that gap, a film's efficiency would be 27.8%.", "The order of its spins splits polarisations that the given structure makes alike, so the spread of the onsets is unsure, and the birefringence may owe something to that order.", "The remaining notes are on the crystal's structure and ground state.", "In its magnetic order, a distortion strains the crystal by up to 0.3% and shifts atoms by up to 0.04 Å, which is averaged out in the structure that is given."]}, "run_times": {"this_property": ["HSE06 single point with band energies (36 atoms, 4 k-points, bands at 2 k-points, spin-polarised): 2.4 min on 32 vCPUs (Intel Xeon).", "r²SCAN+rVV10 single point with independent-particle optics (36 atoms, 36 k-points, 548 bands, k·p interpolation between the k-points, spin-polarised): 15 min on 16 vCPUs (Intel Xeon).", "r²SCAN+rVV10 single point with independent-particle optics (36 atoms, 36 k-points, 1 k-point for the optics, 120 empty bands, spin-polarised): 17 min on 16 vCPUs (Intel Xeon).", "Together these used 9.8 vCPU-hours."]}}